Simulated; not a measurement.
{"formula": "SrAg2Au3", "space_group": "Cmcm", "property": "Bader charges", "method": {"name": "r²SCAN, with Bader's analysis of the density", "program": "our DFT code", "known_error": "In our tests on over 100 crystals, our DFT code's and VASP's mean charges of an element differed by 0.01 e in the median, and by about 0.3 e at most, in perchlorates, where our DFT code's match a calculation with all the electrons."}, "notes": ["Sites are numbered by element in the order of the structure's list, and are given only where an element's atoms differ by 0.05 e or more.", "A Bader charge is not an oxidation state: in a salt it's usually smaller, and in an alloy it also counts how the atoms share the space.", "Our own script averages the atoms' charges, and gives any maximum of the density on a bond between two like atoms of a non-metal or metalloid to those atoms.", "Electrons between the atoms, as in an electride, count as an atom's unless the density has a maximum there.", "The values leave out spin–orbit coupling."], "structure": {"cell": {"a": 10.438, "b": 9.533, "c": 5.468}, "sites": [["Sr", "4c", 0, 0.2162, 0.25], ["Ag", "8e", 0.2639, 0, 0], ["Au", "4c", 0, 0.5588, 0.25], ["Au", "8g", 0.1885, 0.7627, 0.25]], "relaxed_in": "r²SCAN", "starting_structure": "a calculated one from the Alexandria database"}, "values": {"mean_charges_e": {"Sr": 1.5, "Ag": 0.02, "Au": -0.51}, "charges_of_unlike_sites_e": {"Au1": -0.44, "Au2": -0.55}, "mean_basin_volumes_Å3": {"Sr": 20.6, "Ag": 20.5, "Au": 24.8}}, "ground_state": {"method": "r²SCAN", "program": "our DFT code", "energy_above_hull_meV_per_atom": 70, "magnetic_order": "none"}, "run_times": {"this_property": ["Our DFT code, r²SCAN single point with Bader charges (12 atoms, 336 k-points): 43 s on 16 vCPUs (Intel Xeon)."]}}